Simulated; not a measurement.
{"formula": "AgPdSe2", "space_group": "R-3m", "property": "orbital make-up of the electronic states", "method": {"name": "r²SCAN, with Löwdin's projections of the states", "program": "our DFT code", "known_error": "In our tests on 61 crystals, our DFT code and VASP agreed within 0.05 eV on a centre and 1 point on a share nine times in ten, but another choice of orbitals often changes a share by 10 to 60% of itself, and typically moves a centre by 0.1 eV, or by 0.3 for an early metal's d and 0.7 for a metal's p."}, "notes": ["Our DFT code projects the states on free atoms' orbitals, made orthogonal by Löwdin's method, and our own script averages over energy, so counts and shares are approximate.", "A shell's centre is the mean energy of the middle 80% of its filled states, over all its element's atoms, and its marks are the means around their 10% and 90% points. Its count includes its share of the bonds, so a formally empty shell has one too.", "Energies are from the Fermi level, and states are counted down to −12 eV, or −17 for Se 4p. A shell may have gaps between its marks, so its centre is a mean and needn't be a level. Weight in a distant band can pull a mark far out, and the centre too.", "Densities of states are of both spins, and are converged to about 5%, except beside narrow peaks and in dips. Those at the Fermi level are averaged over about 0.1 eV, so beside a steep edge they take in its tail.", "The rest of the states lies in shells that aren't named, such as most elements' outer s, or in no orbital, as between the atoms. Most metals' empty p shells aren't projected on, so their neighbours' counts and shares take in part of that weight.", "These states are calculated without spin–orbit coupling, which would split Se 4p."], "structure": {"cell": {"a": 3.743, "c": 19.349}, "sites": [["Ag", "3a", 0, 0, 0], ["Pd", "3b", 0, 0, 0.5], ["Se", "6c", 0, 0, 0.2396]], "relaxed_in": "r²SCAN", "starting_structure": "a calculated one from the Alexandria database"}, "values": {"filled_shells": {"Ag 4d": {"electrons_per_atom": 9.8, "centre_eV": -4.15, "lower_mark_eV": -5.3, "upper_mark_eV": -2.7}, "Pd 4d": {"electrons_per_atom": 8.9, "centre_eV": -3.37, "lower_mark_eV": -5.3, "upper_mark_eV": -1.7}, "Se 4p": {"electrons_per_atom": 4.5, "centre_eV": -3.65, "lower_mark_eV": -5.9, "upper_mark_eV": -0.9}}, "states_at_the_fermi_level_per_eV_per_atom": 0.45, "mean_states_per_eV_per_atom_in_ranges_from_the_fermi_level": {"−1.5 to 0 eV": 0.46, "−0.3 to 0 eV": 0.42, "0 to 0.3 eV": 0.51, "0 to 1.5 eV": 0.49}, "shares_at_the_fermi_level_percent": {"Se 4p": 52, "Pd 4d": 33, "Ag 4d": 3, "the rest": 12}, "states_at_the_fermi_level_per_eV_per_atom_of_its_element": {"Ag 4d": 0.054, "Pd 4d": 0.59, "Se 4p": 0.47}}, "ground_state": {"method": "r²SCAN", "program": "our DFT code", "energy_above_hull_meV_per_atom": 54, "magnetic_order": "none"}, "notes_on_the_results": {"notes": ["Within 1.5 eV of the Fermi level the density of states, per eV and atom and averaged over about 0.1 eV, is highest (0.75) at the lower end of that range. Within 1.5 eV of the Fermi level it is lowest (0.25) at the upper end of that range."]}, "run_times": {"this_property": ["Our DFT code, r²SCAN single point with density of states (4 atoms, 11×11×11 k-mesh, 21×21×21 k-mesh for the density of states): 23 s on 16 vCPUs (Intel Xeon)."]}}